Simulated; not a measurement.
{"formula": "In2Se3", "space_group": "Cc", "property": "point defect", "of": {"defect": "Sn on In's site", "site": ["In", "4a", 0.0281, 0.2558, 0.5036]}, "method": {"name": "HSE06 supercell at one k-point, with the atoms held where r²SCAN+rVV10 left them after a search in PBEsol, and corrected for its size", "program": "VASP 6.6.1, with our DFT code for the band gap and the permittivities, and pydefect 0.10.1 for the correction"}, "notes": ["Charges from +1 to −1 were calculated, in a supercell of 50 atoms whose images lie 11.6 Å apart. There, at one mean-value k-point, away from Γ, VASP relaxed twelve defect structures with PBEsol, and then, with r²SCAN+rVV10, the best at each charge that the defect held. A relaxation stops, often at its first step in the second functional, once it is predicted to gain under 4 meV more in the first or 8 meV in the second, and that gain is counted. One that runs out of steps may have up to 50 meV left. The size correction (after Kumagai and Oba) uses a static permittivity of 9.7 to 13.5 by axis. Of two sites it is on the one that is lowest at a charge of +1, by 0.06 eV in PBEsol. Its other charges were started only there, and on another site its levels may differ.", "Only the nearest neighbours are listed, so longer bonds may be left out."], "caution": "Some of these results are doubtful; see the notes after them.", "values": {"host_band_gap_eV": 1.48, "stable_charges": null, "transition_levels": [{"charges": "+1/-1", "above_valence_band_eV": null, "below_conduction_band_eV": null}]}, "structure": {"cell": {"a": 7.093, "b": 12.275, "c": 7.077, "beta": 109.23}, "sites": [["In", "4a", 0, 0.0847, 0], ["In", "4a", 0.0281, 0.2558, 0.5036], ["Se", "4a", 0.1249, 0.4243, 0.3517], ["Se", "4a", 0.138, 0.2669, 0.8956], ["Se", "4a", 0.1781, 0.0801, 0.3912]], "relaxed_in": "r²SCAN+rVV10", "starting_structure": "a calculated one from the Alexandria database"}, "ground_state": {"method": "r²SCAN+rVV10", "program": "our DFT code", "energy_above_hull_meV_per_atom": 9, "magnetic_order": "none"}, "repeats": [{"of": "the study of a defect in HSE06", "report": ["Where the record gives no value, any figure that this repeat has for it isn't a value either.", "Our DFT code repeated one HSE06 run for each charge that counts, on the structure that was picked from VASP's runs, with its own PAW files. Counting from the valence-band top, it has (+1/−1) unsettled at 1.40 eV (unsettled at 1.40 eV). VASP's values are in brackets. The gap, the step from the supercell's k-point to the true valence-band top and the permittivity weren't repeated. Our DFT code's orbitals weren't examined, so VASP's runs decide which states count.", "These further numbers aren't settled. A state at a charge of 0 isn't counted, since a carrier is bound less than in r²SCAN with its self-interaction taken out. If it is counted, then by our DFT code's own states, at +1, 0 and −1, the metastable (+1/0) lies 0.06 eV below the conduction-band bottom.", "The repeat doesn't remove any doubt that the notes give."], "run_times": {"this_calculation": ["Our DFT code, HSE06 single point, 4 runs (50 atoms, 1 k-point): from 83 s to 4.1 min (spin-polarised) on 16 vCPUs (Intel Xeon), summing to 8.9 min.", "pydefect, finite-size charge corrections, 2 runs: 2 s each on 4 vCPUs (Intel Xeon).", "Our DFT code, r²SCAN+rVV10 single point with band energies (10 atoms, 4×4×4 k-mesh, bands at 26 k-points): 40 s on 4 vCPUs (Intel Xeon).", "Together these used 2.4 vCPU-hours."]}}], "notes_on_the_results": {"notes": ["VASP then ran HSE06 on four of the defect's structures and on the perfect cell, with the atoms held. Those are the states that were stable in r²SCAN or might become so, and the hybrid hasn't tested any other charge. The valence-band top is the perfect cell's highest level, moved by r²SCAN's step from its k-point to the true top, and the gap of 1.5 eV is HSE06's by our DFT code.", "As the Fermi level rises through the gap, the defect's charge seems to go from +1 to −1. (+1/−1) isn't settled: at a charge of 0, the study in r²SCAN, with self-interaction taken out, traps its electron, and the hybrid binds it less than that study does, and by under 0.6 eV if at all, on a structure from that study. Whatever that state's energy, the charges +1 and −1 cross 1.40 eV above the valence-band top and 0.08 eV below the conduction-band bottom, so the donor level is at least that deep. The charge of −1 may not be stable at all, since the state at a charge of 0 may lie lower.", "Counting from the valence-band top, the study from r²SCAN+rVV10's energies, in the same gap, has (+1/0) at 1.18 eV; (0/−1) unsettled at 1.44 eV. That study's energy at a charge of 0 isn't plain r²SCAN's, whose self-interaction tends to spread a carrier. The trapped electron's energy is taken from its orbital, as calculated in the same structure without that carrier. Not all of that study's levels are settled.", "At a charge of +1, it has 4 Se at 2.50 to 2.60 Å, where In had 4 Se at 2.53 to 2.64 Å. At a charge of −1, it has 4 Se at 2.66 to 2.97 Å, where In had 4 Se at 2.53 to 2.64 Å, and lies 0.7 Å off the site.", "With self-interaction taken out, the study in r²SCAN traps an electron 0.30 eV from the conduction-band bottom, at a charge of 0. Methods can differ by half an eV or more on such a carrier, even on one structure.", "These further numbers aren't settled. A state at a charge of 0 isn't counted, since a carrier is bound less than in r²SCAN with its self-interaction taken out. If it is counted, then by HSE06's own states, at +1, 0 and −1, the metastable (+1/0) lies 0.06 eV below the conduction-band bottom.", "The remaining notes are on the crystal's structure and ground state.", "The crystal lies 9 meV per atom above another structure of this formula, one built by analogy with a form of In₂S₃, in space group I4_1/amd.", "At its size, the gap in r²SCAN+rVV10 is typically 20 to 40% too narrow, by our tests, and can be under half the real one."], "on_the_method": {"known_error": "Twenty donors' levels were 0.13 eV from measured ones on average, but the eight deeper than 0.1 eV were 0.3 off and the worst 1.2."}}, "run_times": {"this_property": ["Our DFT code, r²SCAN single point, 2 runs (10 atoms): 14 s (36 k-points) and 36 s (135 k-points) on 4 vCPUs (AMD EPYC).", "Our DFT code, r²SCAN single point with band energies, 2 runs (10 atoms, 36 k-points): 15 s (bands at 5 k-points) and 38 s (bands at 64 k-points) on 4 vCPUs (AMD EPYC).", "Our DFT code, HSE06 single point (10 atoms, 4×4×4 k-mesh): 2.8 min on 16 vCPUs (AMD EPYC).", "Our DFT code, r²SCAN single point with band energies (10 atoms, 4×4×4 k-mesh, bands at 4 k-points): 24 s on 4 vCPUs (AMD EPYC).", "Our DFT code, r²SCAN DFPT Γ-point phonons, permittivity and Born charges with their ground state (10 atoms, 100 k-points, further k-points of its own for the field's response): 2.2 min on 16 vCPUs (AMD EPYC).", "pydefect, finite-size charge corrections, 20 runs: 1 to 3 s each on 4 vCPUs, summing to 39 s.", "Its runs, timed or not, include those on the perfect crystal, and the semilocal search for the defect's structures."]}}